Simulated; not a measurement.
{"formula": "C20H18S2", "space_group": "Cmc2_1", "property": "spin–orbit splittings at the band edges", "method": {"name": "r²SCAN with spin–orbit coupling", "program": "dft", "known_error": "In our tests on 11 semiconductors with no atom heavier than tellurium, r²SCAN's split-off energies were typically 5% under the measured ones (in Carrier and Wei, arXiv:cond-mat/0403409), while its gaps are usually too narrow, and its spin splittings have had only one test against measurement (Sakano et al., arXiv:1205.3005)."}, "notes": ["The bands, and so the gap, were made self-consistent with spin–orbit coupling, with no atom moved.", "Coordinates of k are in the reciprocal axes of the conventional cell.", "The remaining notes are on the crystal's structure and ground state.", "In a crystal of molecules, the gap in r²SCAN+rVV10 was typically 35 to 45% narrower than by G₀W₀ in our tests."], "structure": {"cell": {"a": 31.574, "b": 7.394, "c": 6.751}, "sites": [["C", "4a", 0, 0.1332, 0], ["C", "4a", 0, 0.3296, 0.3521], ["C", "8b", 0.038, 0.281, 0.2634], ["C", "8b", 0.0383, 0.1822, 0.0874], ["C", "8b", 0.0796, 0.1356, 0.9894], ["C", "8b", 0.1368, 0.252, 0.6945], ["C", "8b", 0.1509, 0.3692, 0.5449], ["C", "8b", 0.1646, 0.1228, 0.7716], ["C", "8b", 0.1923, 0.359, 0.4763], ["C", "8b", 0.206, 0.1143, 0.7011], ["C", "8b", 0.2202, 0.2324, 0.5556], ["H", "4a", 0, 0.0578, 0.862], ["H", "4a", 0, 0.4055, 0.4897], ["H", "8b", 0.0678, 0.3209, 0.3307], ["H", "8b", 0.0803, -0.0058, 0.943], ["H", "8b", 0.1063, 0.1622, 0.0883], ["H", "8b", 0.1294, 0.4697, 0.4843], ["H", "8b", 0.1546, 0.0287, 0.8854], ["H", "8b", 0.2024, 0.4513, 0.3606], ["H", "8b", 0.2271, 0.0125, 0.7612], ["H", "8b", 0.2527, 0.2255, 0.5037], ["S", "8b", 0.0842, 0.2813, 0.773]], "relaxed_in": "r²SCAN+rVV10", "starting_structure": "a measured one from the Crystallography Open Database"}, "values": {"r²SCAN_gap_without_the_coupling_eV": 3.44, "r²SCAN_gap_with_the_coupling_eV": 3.44, "valence_top_at": "near k = (0.98, 0.09, 0)", "conduction_bottom_at": "Γ", "valence_spin_splitting_meV": 1, "valence_spin_splitting_coefficient_α_eV_Å": "under 0.05", "conduction_spin_splitting_meV": 0, "conduction_spin_splitting_coefficient_α_eV_Å": "under 0.05"}, "ground_state": {"method": "r²SCAN+rVV10", "program": "dft", "energy_above_hull_meV_per_atom": 143, "magnetic_order": "none"}, "notes_on_the_results": {"notes": ["Without the coupling, neither edge is a threefold level that lies clear of the other bands, so no split-off energy is given.", "Spins at the valence edge: the band's two branches lie within 1 meV of each other. Near the zone-boundary point k = (1, 0, 0) they have no splitting that is linear in k, or one with a coefficient under 0.05 eV Å. The fit gives about 0.007, which is too small to be resolved here.", "Spins at the conduction edge: the band's two branches lie within 1 meV of each other. Near Γ they have no splitting that is linear in k, or one with a coefficient under 0.05 eV Å.", "The remaining notes are on the crystal's structure and ground state.", "Its volume ends 5% smaller than in the measured structure from which it began. The calculation leaves out thermal and zero-point expansion."]}, "run_times": {"this_property": ["r²SCAN single point, 2 runs (80 atoms): 15 s (12 k-points) and 43 s (60 k-points) on 16 vCPUs.", "r²SCAN single point with band energies, 2 runs (80 atoms, 12 k-points): 30 s (bands at 28 k-points) and 54 s (bands at 21 k-points) on 16 vCPUs.", "r²SCAN+SOC single point with band energies (80 atoms, 12 k-points, with a search for the band edges over many further k-points): 3.8 min on 16 vCPUs (Intel Xeon).", "Together these used 98 vCPU-minutes."]}}